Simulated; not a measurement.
{"formula": "Cs2HgPo", "space_group": "Fm-3m", "property": "spin–orbit splittings at the band edges", "method": {"name": "r²SCAN with spin–orbit coupling", "program": "dft", "known_error": "In our tests on 11 semiconductors with no atom heavier than tellurium, r²SCAN's split-off energies were typically 5% under the measured ones (in Carrier and Wei, arXiv:cond-mat/0403409), while its gaps are usually too narrow, and its spin splittings have had only one test against measurement (Sakano et al., arXiv:1205.3005)."}, "notes": ["The bands, and so the gap, were made self-consistent with spin–orbit coupling, with no atom moved.", "The crystal has an inversion, which with time reversal keeps every level twofold, so no band's spins are split.", "Coordinates of k are in the reciprocal axes of the conventional cell.", "The remaining notes are on the crystal's structure and ground state.", "Nearly all the compounds of Po from which the hull is built are copies of like elements' compounds, so a missing competing phase is likelier than usual.", "Without spin–orbit coupling, the gap in r²SCAN+rVV10 of a compound of Pb, Bi or Po can be far wider than the real one, as it is in PbTe and Bi₂Te₃.", "With spin–orbit coupling a gap in r²SCAN+rVV10 is usually too narrow, so it needn't be nearer the real one than the gap without."], "structure": {"cell": {"a": 8.985}, "sites": [["Cs", "8c", 0.25, 0.25, 0.25], ["Hg", "4a", 0, 0, 0], ["Po", "4b", 0.5, 0.5, 0.5]], "relaxed_in": "r²SCAN+rVV10", "starting_structure": "a guess, made by putting other elements into another crystal's structure, with its cell estimated from like compounds, by learned potentials and a fit to DFT's volumes"}, "values": {"r²SCAN_gap_without_the_coupling_eV": 1.94, "r²SCAN_gap_with_the_coupling_eV": 1.42, "valence_top_at": "L", "conduction_bottom_at": "near k = (0.45, 0, 0)", "valence_split_off_energy_eV": 1.96, "valence_spin_splitting_meV": 0, "valence_spin_splitting_coefficient_α_eV_Å": 0, "conduction_spin_splitting_meV": 0, "conduction_spin_splitting_coefficient_α_eV_Å": 0}, "ground_state": {"method": "r²SCAN+rVV10", "program": "dft", "energy_above_hull_meV_per_atom": 4, "magnetic_order": "none"}, "notes_on_the_results": {"notes": ["Without the coupling, the valence edge at L has three levels within 238 meV. With it, the second pair of levels there lies 112 meV lower than the first, and the third 2.02 eV lower. That fits one threefold level which the crystal field has split, with a split-off energy of 1.96 eV, though the levels' orbitals weren't examined.", "Without the coupling, the conduction edge isn't a threefold level that lies clear of the other bands, so it gets no split-off energy."]}, "run_times": {"this_property": ["r²SCAN single point, 2 runs (4 atoms): 4 s (4×4×4 k-mesh) and 4 s (6×6×6 k-mesh) on 4 vCPUs (Intel Xeon).", "r²SCAN single point with band energies, 3 runs (4 atoms, 4×4×4 k-mesh): from 5 s (bands at 33 k-points) to 9 s (bands at 17 k-points) on 4 vCPUs (Intel Xeon), summing to 19 s.", "r²SCAN+SOC single point with band energies (4 atoms, 4×4×4 k-mesh, with a search for the band edges over many further k-points): 48 s on 16 vCPUs (Intel Xeon).", "Together these used 15 vCPU-minutes."]}}